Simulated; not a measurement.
{"formula": "Rb2MoCl6", "space_group": "R-3m", "property": "refractive index and optical absorption", "method": {"name": "r²SCAN+U+rVV10 by independent particles, moved to HSE06's gap, without excitons, local fields, phonons or spin–orbit coupling", "program": "dft", "known_error": "We have no test on magnets, and in our tests on 54 other crystals with direct gaps over 1.2 eV, it missed the refractive index measured below the gap by 3% on average."}, "notes": ["In a magnet one shift for all transitions is crude, and those within an ion's own shell, which colour many such crystals, are missing.", "The onsets share the error of HSE06's gap. In our one test on a magnet of a 4d or 5d metal HSE06's gap was about 2 eV wider than the measured one, and in 44 magnetic insulators of 3d metals it missed by 0.7 eV on average.", "The remaining notes are on the crystal's structure and ground state.", "r²SCAN+U+rVV10 can choose the wrong magnetic order, or give one to a crystal that really has none.", "With a U, an order of the d orbitals can distort a crystal far more than it really does."], "caution": "Some of these results are doubtful; see the notes after them.", "structure": {"cell": {"a": 7.001, "c": 17.233}, "sites": [["Rb", "6c", 0, 0, 0.2499], ["Mo", "3a", 0, 0, 0], ["Cl", "18h", 0.161, 0.839, 0.0807]], "relaxed_in": "r²SCAN+U+rVV10 (U = 2.7 eV on Mo)", "starting_structure": "a calculated one, made by putting other elements into a structure from the Materials Project or the Crystallography Open Database and relaxing it with the learned potential PET-OMat"}, "values": {"refractive_index_at_long_wavelengths": 1.93, "electronic_permittivity": 3.74, "refractive_index_at_589_nm": 2.03, "refractive_index_at_589_nm_by_polarisation": {"across c": 2.04, "along c": 2.0}, "abbe_number": null, "onset_of_direct_absorption_at_1_per_μm_eV": 1.69, "onset_above_band_gap_eV": 0.19, "onset_of_direct_absorption_at_10_per_μm_eV": 2.63, "direct_absorption_at_589_nm_per_μm": 0.0075, "efficiency_of_an_ideal_solar_cell_0.5_μm_thick_by_direct_absorption_percent": 16.2}, "ground_state": {"method": "r²SCAN+U+rVV10", "program": "dft", "energy_above_hull_meV_per_atom": 0, "magnetic_order": "antiferromagnetic", "kind_of_order_is_decided_in_this_method": false}, "notes_on_the_results": {"notes": ["Every transition is moved up by 0.25 eV, which makes the least direct gap 1.63 eV, as in HSE06. The band gap in HSE06 is 1.50 eV, and without phonons nothing is absorbed between the two.", "The transition across r²SCAN+U+rVV10's least direct gap is forbidden or nearly so: its Kane energy 2|p|²/m is under 0.01 eV. No transition at that point up to 3.0 eV higher has a mean Kane energy of 1 eV.", "Some polarisation reaches 1 per μm at 1.67 eV, but from 1.93 to 2.39 eV none does, and only at 2.41 eV do they all. By axis, it is first reached at 1.69 eV across c and 1.68 eV along c. In between, the strongest absorption falls back to 0.00 per μm, at 2.03 eV.", "Up to 9 eV, the mean ε₂, smoothed by 0.1 eV, has 6 peaks, of which the lowest in energy and the most prominent are 0.51 at 1.8 eV, 1.4 at 2.7 eV, 3.3 at 5.4 eV and 2.4 at 6.7 eV.", "Light of 589 nm lies above the direct gap, so the index there is the real part of a complex one, which we haven't tested and which can change fast with the wavelength. The mean index rises by 0.4392 from 656 to 486 nm, for an Abbe number of 2.3, which doesn't count, since the crystal absorbs at or near those wavelengths.", "Sunlight (AM1.5G) offers 28.9 mA/cm² above the band gap of 1.50 eV, of which a film 500 nm thick on a mirror, with no reflection at its front, absorbs 14.8 by direct transitions. With only the radiative loss of a perfect absorber with that gap, a film's efficiency would be 16.2%.", "The order of its spins splits polarisations that the given structure makes alike, so the spread of the onsets is unsure, and the birefringence may owe something to that order.", "A weaker band lies below the main absorption, and the onset at 1 per μm may be either's.", "The remaining notes are on the crystal's structure and ground state.", "The crystal's structure is within 0.1 Å of space group Fm-3m.", "The crystal's relaxation began in space group Fm-3m with 9 atoms in the primitive cell, and didn't keep that symmetry.", "The magnetic order is undecided, since the lowest states are too close to rank with confidence. The spins lie 7.0 Å or more apart and hardly couple, so they would be paramagnetic at all but the lowest temperatures.", "The gap depends on the order: in r²SCAN+U+rVV10 and on the same k-points, another state, with a net moment of 2.0 μB per formula unit, has a gap that is 0.24 eV narrower.", "The gap in r²SCAN+U+rVV10 may be too narrow, but a U on Mo or W can also open a gap in a crystal that is really a metal."]}, "run_times": {"this_property": ["HSE06 single point with band energies, 2 runs (18 atoms, 18 k-points, bands at 4 k-points, spin-polarised): 28 s to 2.9 min each on 16 vCPUs.", "PBEsol+U single point, 2 runs (18 atoms, 4 k-points, spin-polarised): 6 s each on 4 vCPUs (AMD EPYC).", "PBEsol+U search for the lowest filling of the orbitals (18 atoms, 4 k-points, spin-polarised, light settings): 44 s on 4 vCPUs (AMD EPYC).", "r²SCAN+U+rVV10 single point with independent-particle optics (18 atoms, 108 k-points, 172 bands, k·p interpolation between the k-points, spin-polarised): 71 s on 16 vCPUs (Intel Xeon).", "r²SCAN+U+rVV10 single point with independent-particle optics (18 atoms, 108 k-points, 1 k-point for the optics, 38 empty bands, spin-polarised): 50 s on 16 vCPUs (Intel Xeon).", "Together these used 89 vCPU-minutes."]}}